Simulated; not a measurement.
{"formula": "C26H28CoN4O12", "space_group": "P-1", "property": "band gap", "method": {"name": "HSE06, without phonons or spin–orbit coupling", "program": "dft", "known_error": "In our tests on 44 magnetic insulators of 3d metals, HSE06 missed the measured gap, mostly an edge of absorption, by 0.7 eV on average, and was usually too wide."}, "notes": ["The least direct gap is taken within one spin.", "Excitations within a partly filled d shell can absorb light far below this gap.", "Coordinates of k are in the reciprocal axes of the conventional cell.", "The remaining notes are on the crystal's structure and ground state.", "r²SCAN+rVV10 can choose the wrong magnetic order, or give one to a crystal that really has none."], "caution": "The crystal's structure or ground state is in some doubt; see the notes after the results.", "values": {"band_gap_eV": 3.63, "gap_type": "indirect, but nearly direct", "valence_top_at": "Γ", "conduction_bottom_at": "zone-boundary point k = (0.5, 0, 0.5)", "least_direct_gap_eV": 3.66, "least_direct_gap_at": "zone-boundary point k = (0.5, −0.5, 0)"}, "structure": {"cell": {"a": 6.313, "b": 9.459, "c": 11.977, "alpha": 76.34, "beta": 76.3, "gamma": 89.76}, "sites": [["N", "2i", 0.1058, 0.2177, 0.9559], ["N", "2i", 0.2616, 0.4203, 0.966], ["H", "2i", -0.0048, 0.4802, 0.4076], ["H", "2i", 0.0706, 0.8847, 0.288], ["H", "2i", 0.0944, 0.945, 0.6406], ["H", "2i", 0.127, 0.2785, 0.769], ["H", "2i", 0.1531, 0.2456, 0.1204], ["H", "2i", 0.1912, 0.7196, 0.3409], ["H", "2i", 0.323, 0.5334, 0.7821], ["H", "2i", 0.348, 0.9973, 0.0973], ["H", "2i", 0.3077, 0.4976, 0.1071], ["H", "2i", 0.3536, 0.8862, 0.2856], ["H", "2i", 0.3579, 0.9005, 0.0047], ["H", "2i", 0.331, 0.2497, 0.2739], ["H", "2i", 0.3585, 0.6292, 0.97], ["H", "2i", 0.4925, 0.7085, 0.4113], ["Co", "1a", 0, 0, 0], ["C", "2i", 0.1607, 0.3092, 0.8443], ["C", "2i", 0.1686, 0.2877, 0.0268], ["C", "2i", 0.1921, 0.8369, 0.3342], ["C", "2i", 0.2248, 0.3756, 0.4613], ["C", "2i", 0.2367, 0.8831, 0.6202], ["C", "2i", 0.2582, 0.4356, 0.849], ["C", "2i", 0.2779, 0.8337, 0.5164], ["C", "2i", 0.3314, 0.9044, 0.808], ["C", "2i", 0.3777, 0.854, 0.6951], ["C", "2i", 0.3785, 0.516, 0.012], ["C", "2i", 0.4042, 0.2797, 0.4337], ["C", "2i", 0.4404, 0.227, 0.3322], ["C", "2i", 0.4577, 0.7515, 0.4893], ["O", "2i", 0.1155, 0.4161, 0.3794], ["O", "2i", 0.1601, 0.971, 0.8325], ["O", "2i", 0.134, 0.868, 0.4481], ["O", "2i", 0.1866, 0.4173, 0.5541], ["O", "2i", 0.2635, 0.9274, 0.0747], ["O", "2i", 0.4667, 0.8735, 0.8722]], "relaxed_in": "r²SCAN+rVV10", "starting_structure": "a measured one from the Crystallography Open Database"}, "ground_state": {"method": "r²SCAN+rVV10", "program": "dft", "energy_above_hull_meV_per_atom": 190, "band_gap_eV": 1.77, "magnetic_order": "ferromagnetic", "kind_of_order_is_decided_in_this_method": false}, "notes_on_the_results": {"notes": ["Both edges belong to the minority spin.", "The remaining notes are on the crystal's structure and ground state.", "Its volume ends 6% smaller than in the measured structure from which it began. The calculation leaves out thermal and zero-point expansion.", "The magnetic order is undecided, since the lowest states are too close to rank with confidence."]}, "run_times": {"this_property": ["HSE06 single point with band energies (71 atoms, 18 k-points, bands at 7 k-points, spin-polarised): 3.0 min on 32 vCPUs (AMD EPYC)."]}}